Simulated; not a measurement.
{"formula": "Y2RuGeSi", "space_group": "C2/m", "property": "electric field gradients and quadrupole couplings", "method": {"name": "r²SCAN", "program": "dft", "known_error": "In our tests on 74 crystals, none a known magnet or with a U, 83 quadrupole couplings lay typically 10% from the measured ones, but small ones can be far off, and in four salts with nearly degenerate d orbitals Fe's Mössbauer splittings were mostly 1.6 to 3 times too large."}, "notes": ["The gradients are for atoms at rest. Vzz is the tensor's principal value of largest size. A coupling is the size of eQVzz/h, for the isotope's tabulated quadrupole moment Q (Stone, IAEA, INDC(NDS)-0833, 2021). A site's number counts its element's sites in the structure's order.", "The gradients are those of the magnetic state, whose order, uneven filling of the orbitals or slight distortion can give a site a gradient or an asymmetry that the structure's symmetry forbids. Where it makes a site's atoms differ, the largest is given. An NQR line leaves out the hyperfine field of that order, which would split it."], "caution": "Some of these results are doubtful; see the notes after them.", "structure": {"cell": {"a": 10.695, "b": 4.209, "c": 10.174, "beta": 118.48}, "sites": [["Y", "4i", 0.0032, 0, 0.1718], ["Y", "4i", 0.1855, 0, 0.6119], ["Ru", "4i", 0.2674, 0, 0.1218], ["Ge", "4i", 0.4892, 0, 0.6255], ["Si", "4i", 0.3508, 0, 0.9373]], "relaxed_in": "r²SCAN", "starting_structure": "a calculated one from the Open Quantum Materials Database"}, "values": {"sites": {"Y1": {"Vzz_1e21_V_per_m2": -4.66, "asymmetry": 0.07}, "Y2": {"Vzz_1e21_V_per_m2": -4.08, "asymmetry": 0.25}, "Ru": {"Vzz_1e21_V_per_m2": 3.61, "asymmetry": 0.82, "isotope": "101Ru", "quadrupole_coupling_size_MHz": 40.1, "highest_NQR_line_MHz": 10.9}, "Ge": {"Vzz_1e21_V_per_m2": 9.76, "asymmetry": 0.42, "Vzz_axis": "towards a neighbouring Ge", "isotope": "73Ge", "quadrupole_coupling_size_MHz": 46.3, "highest_NQR_line_MHz": 7.6}, "Si": {"Vzz_1e21_V_per_m2": -3.25, "asymmetry": 0.83}}}, "ground_state": {"method": "r²SCAN", "program": "dft", "energy_above_hull_meV_per_atom": 25, "magnetic_order": "ferromagnetic", "kind_of_order_is_decided_in_this_method": false}, "notes_on_the_results": {"notes": ["By Löwdin's projections, Ge's p orbital along the axis of Vzz holds 0.90 electrons, and the two across it 1.14 each on average. These counts move charge from anions to cations, so they compare only between sites with like neighbours, and to about 0.03 electron. In our tests such counts followed large changes of a gradient, but not always those of about 10%.", "At Y1, Y2, Ru and Si, a coarser mesh of k-points may change the gradient by up to a quarter, or by 0.04 × 10²¹ V/m² where it is small.", "Where the asymmetry is near 1, Vzz's sign and axis say little.", "The remaining notes are on the crystal's structure and ground state.", "The magnetic order is undecided, since a rougher run with opposed spins, which are slight within the atomic spheres, ended near or below parallel spins and wasn't followed up. DFT often gives a metal weak moments that the real one lacks, so this one's may not be real."]}, "run_times": {"this_property": ["r²SCAN single point with electric field gradients, 2 runs (10 atoms, spin-polarised): 85 s (900 k-points) and 2.6 min (2,160 k-points) on 16 vCPUs (AMD EPYC).", "r²SCAN single point (10 atoms, 480 k-points, spin-polarised): 49 s on 16 vCPUs (AMD EPYC).", "Together these used 77 vCPU-minutes."]}}